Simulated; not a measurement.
{"formula": "Ba2Cu(AsO4)2", "space_group": "P-1", "property": "band gap", "method": {"name": "HSE06, without phonons or spin–orbit coupling", "program": "dft", "known_error": "In our tests on nine magnetic oxides of copper, HSE06's gap was always wider than the measured one, by 1.4 eV on average."}, "notes": ["Whether the gap is direct is judged in the zone of the magnetic cell, which is twice as large as the crystal's primitive cell and folds its bands.", "Excitations within a partly filled d shell can absorb light far below this gap.", "The remaining notes are on the crystal's structure and ground state.", "r²SCAN can choose the wrong magnetic order, or give one to a crystal that really has none."], "structure": {"cell": {"a": 4.969, "b": 5.536, "c": 7.538, "alpha": 77.52, "beta": 80.82, "gamma": 82.91}, "sites": [["Ba", "2i", 0.2021, 0.4877, 0.6979], ["Cu", "1a", 0, 0, 0], ["As", "2i", 0.3724, 0.0793, 0.248], ["O", "2i", 0.2147, 0.2311, 0.0611], ["O", "2i", 0.2914, 0.2642, 0.4016], ["O", "2i", 0.2803, 0.9194, 0.8069], ["O", "2i", 0.2827, 0.7877, 0.3119]], "relaxed_in": "r²SCAN", "starting_structure": "a calculated one from the Open Quantum Materials Database"}, "values": {"band_gap_eV": 4.14, "gap_type": "indirect", "least_direct_gap_eV": 4.18, "sizes_of_the_largest_moments_within_atomic_spheres_μB": {"Cu": 0.74}}, "ground_state": {"method": "r²SCAN", "program": "dft", "energy_above_hull_meV_per_atom": 33, "band_gap_eV": 1.86, "magnetic_order": "antiferromagnetic"}, "run_times": {"this_property": ["HSE06 single point with band energies (26 atoms, 24 k-points, bands at 7 k-points, spin-polarised): 71 s on 16 vCPUs (AMD EPYC)."]}}